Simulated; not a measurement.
{"formula": "La2Ni2Ru", "space_group": "C2/c", "property": "optical response and colour of a metal", "method": {"name": "r²SCAN", "program": "dft", "known_error": "In our tests on 21 metals, its reflectance near 633 nm missed the measured one by 4 percentage points in the median, but by 19 to 28 in copper, TiN and AuAl₂, and in an earlier test by 38 in VN."}, "notes": ["The spectrum is that of independent particles, without local fields or spin–orbit coupling. The free electrons' damping isn't calculated, but taken as 0.1 eV. The transitions between bands are smeared by 0.1 eV, and their lifetimes, which would smooth peaks and dips, are left out.", "A reflectance is a flat surface's at normal incidence, and the colour is that of its mirror reflection in daylight. They and ε are means over polarisations. The film is free-standing and has that mean ε, and the sunlight is AM1.5G. The sphere is far smaller than the wavelength, and a value for a range is a mean over photon energy.", "r²SCAN misplaces the f levels of La, so the transitions from or to them are unreliable.", "The lowest plasmon is taken as the first energy at which ε₁ rises through zero with an ε₂ under 2, or under 5 if that zero is sharp. The strongest peak of energy loss can lie far higher. Over 8 eV ε₁ often grazes zero, so the plasmon can be many eV wide, and another zero could have counted. Its energy hasn't been tested against measurement."], "structure": {"cell": {"a": 8.435, "b": 5.736, "c": 8.448, "beta": 103.48}, "sites": [["La", "8f", 0.1589, 0.1165, 0.1566], ["Ni", "8f", 0.1179, 0.3749, 0.4986], ["Ru", "4e", 0, 0.6195, 0.25]], "relaxed_in": "r²SCAN", "starting_structure": "a calculated one from the Alexandria database"}, "values": {"unscreened_plasma_energy_of_free_electrons_eV": 2.44, "least_unscreened_plasma_energy_over_polarisations_eV": 2.07, "polarisation_of_plasmon_and_onset": "in the direction in which the crystal conducts best", "lowest_plasmon_eV": 10.07, "interband_onset_eV": null, "reflectance_percent": {"450 nm": 55, "550 nm": 57, "633 nm": 58, "650 nm": 58}, "permittivity_at_633_nm": {"ε1": 3.4, "ε2": 29}, "interband_ε2": {"0.5 eV": 56, "0.75 eV": 34, "1 eV": 35, "1.25 eV": 34, "1.5 eV": 32, "2 eV": 29, "3 eV": 20, "5 eV": 8.0}, "colour_CIELAB": {"L*": 80, "a*": 1, "b*": 2, "C*": 2}, "sunlight_absorbed_by_an_opaque_piece_percent": 41, "daylight_through_a_10_nm_film_percent": 17, "width_of_hyperbolic_range_eV": 0.0, "absorption_of_a_small_sphere_in_water_um2_per_um3": {"400 to 700 nm": 12, "700 to 1350 nm": 3.8}, "mean_interband_ε2_from_800_to_2500_nm": 36}, "ground_state": {"method": "r²SCAN", "program": "dft", "energy_above_hull_meV_per_atom": 45, "magnetic_order": "none"}, "notes_on_the_results": {"notes": ["The free electrons' plasma energy is 2.44 eV (3.0 at 3° from c, 2.2 nearly perpendicular to the bc plane and 2.1 along b). The plasmon is given for light polarised in the direction in which the crystal conducts best. That polarisation's ε₁ first rises through zero at 0.95 eV, but with an ε₂ of 39 that is too damped to count as a plasmon. The lowest zero that is sharp, or has little loss, is the plasmon at 10.07 eV.", "For light polarised in the direction in which the crystal conducts best, the ε₂ of the transitions between bands is already over 1 at 0.3 eV, the lowest energy that is looked at, so no onset is given. A clear window, in which it stays under 1 just above the plasmon, is looked for only where the plasmon lies under 5 eV.", "At 633 nm, by axis, ε is −3.4 + 23i at 7° from c, 5.5 + 27i along b and 7.9 + 39i nearly perpendicular to the bc plane. Depending on the polarisation, the reflectance runs from 55 to 62%, a contrast of 6 points by the unrounded values.", "The absorption of a small sphere of it in water has no strong, clear peak between 0.5 and 5 eV, but rises to 66 μm² per μm³ by 5 eV. The sphere's plasmon needs ε₁ near −3.5 and a small ε₂.", "From 1.20 eV to 2.58 eV, ε₁ is negative for one polarisation and positive for another, and that is the widest of several such stretches. But to count as hyperbolic it has to be larger in size than ε₂ in both, and no such range is 0.05 eV wide. Within that stretch it comes nearest at 1.64 eV, where ε is −5.9 + 26i along c and 18 + 36i perpendicular to the bc plane."]}, "run_times": {"this_property": ["r²SCAN single point with independent-particle optics (10 atoms, 300 k-points, 212 bands, k·p interpolation between the k-points): 8.2 min on 4 vCPUs (Intel Xeon)."]}}